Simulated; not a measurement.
{"formula": "Li2YAlGe2", "space_group": "Pmc2_1", "property": "band gap", "method": {"name": "HSE06, without phonons or spin–orbit coupling", "program": "dft", "known_error": "In our tests HSE06 closed several narrow gaps, of up to 0.3 eV, and an optical one of 0.75 eV. A zero can also be false where the real crystal has a lower symmetry."}, "caution": "The crystal's structure or ground state is in some doubt; see the notes after the results.", "structure": {"cell": {"a": 4.163, "b": 7.907, "c": 7.081}, "sites": [["Li", "2a", 0, 0.1691, 0], ["Li", "2b", 0.5, 0.0763, 0.3233], ["Y", "2a", 0, 0.4314, 0.3741], ["Al", "2b", 0.5, 0.3051, 0.714], ["Ge", "2a", 0, 0.1445, 0.6253], ["Ge", "2b", 0.5, 0.3737, 0.0851]], "relaxed_in": "r²SCAN", "starting_structure": "a calculated one from the Alexandria database"}, "values": {"band_gap_eV": 0.0}, "ground_state": {"method": "r²SCAN", "program": "dft", "energy_above_hull_meV_per_atom": 0, "band_gap_eV": 0.0, "magnetic_order": "none"}, "notes_on_the_results": {"notes": ["The valence and conduction bands overlap, by at least 0.13 eV.", "The remaining notes are on the crystal's structure and ground state.", "The ground state's bands, in r²SCAN, touch or overlap only slightly, and that functional can close a real gap."]}, "run_times": {"this_property": ["HSE06 single point with band energies (12 atoms, 72 k-points, bands at 7 k-points): 53 s on 16 vCPUs (Intel Xeon)."]}}